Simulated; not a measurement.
{"formula": "AgAlCr4S8", "space_group": "F-43m", "property": "band gap", "method": {"name": "HSE06, without phonons or spin–orbit coupling", "program": "dft", "known_error": "In our tests on 44 magnetic insulators of 3d metals, HSE06 missed the measured gap, mostly an edge of absorption, by 0.7 eV on average, and was usually too wide."}, "notes": ["Whether the gap is direct is judged in the zone of the magnetic cell, which is twice as large as the crystal's primitive cell and folds its bands.", "HSE06 can open a false gap in a magnetic chalcogenide, pnictide or intermetallic compound of V, Cr, Fe, Co or Ni that is really a metal, or make a real gap far too wide: in one of our tests three times the measured one.", "The remaining notes are on the crystal's structure and ground state.", "r²SCAN can choose the wrong magnetic order, or give one to a crystal that really has none."], "caution": "The crystal's structure or ground state is in some doubt; see the notes after the results.", "structure": {"cell": {"a": 10.09}, "sites": [["Ag", "4a", 0, 0, 0], ["Al", "4c", 0.25, 0.25, 0.25], ["Cr", "16e", 0.628, 0.628, 0.628], ["S", "16e", 0.3816, 0.3816, 0.3816], ["S", "16e", 0.8607, 0.8607, 0.8607]], "relaxed_in": "r²SCAN", "starting_structure": "a calculated one from the Materials Project"}, "values": {"band_gap_eV": 2.35, "gap_type": "indirect, but nearly direct", "least_direct_gap_eV": 2.37}, "ground_state": {"method": "r²SCAN", "program": "dft", "energy_above_hull_meV_per_atom": 0, "band_gap_eV": 1.64, "magnetic_order": "antiferromagnetic"}, "notes_on_the_results": {"notes": ["The remaining notes are on the crystal's structure and ground state.", "In its magnetic order, a distortion strains the crystal by up to 0.2%, which is averaged out in the structure that is given."]}, "run_times": {"this_property": ["HSE06 single point with band energies (28 atoms, 18 k-points, bands at 5 k-points, spin-polarised): 4.0 min on 16 vCPUs (Intel Xeon)."]}}